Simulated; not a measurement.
{"step": "CH3CCHC(CH3)O* → CH3C(CH)O* + CH3C*", "face": "CoAl(110)", "about": "Part of a network of reactions for the thermal atomic layer deposition of CoAl on itself. The slab was cut from the crystal at rev-vdW-DF2's lattice (a = 2.839 Å), and is 6.2 Å thick, with its lowest 50% of atoms held and Al and Co outermost. It's the face that NiAl and RhAl have lowest in rev-vdW-DF2, and its surface energy is 5% above that of CoAl's own lowest, (210), at the middle of the film's range of chemical potentials. In rev-vdW-DF2's tests of this slab with Cl, CO and an adatom, a finer k-mesh than the energies' moved an energy of adsorption by up to 0.02 eV (0.8%), a wider cell (where the site was the same) by 0.006 eV (0.3%), and more held layers by 0.04 eV (1.9%), where the percentages are of those energies' mean size. The clean slab has no moment in rev-vdW-DF2, but r²SCAN+rVV10 has a magnetic state that is 41 meV an atom lower, which isn't used.", "method": "Plane-wave PAW DFT in our DFT code. rev-vdW-DF2 made the structures and vibrations, from starts that learned potentials proposed, and r²SCAN+rVV10, optB88-vdW and RPBE are single points on those structures. optB88-vdW is close kin to rev-vdW-DF2, so their agreement shows little, and RPBE has no dispersion, so it binds large fragments too weakly. A star marks what is adsorbed. Each fragment is alone in its cell on a clean face, where a film that grows is crowded and rough. Energies are electronic, with no zero-point energy unless they say so. The slab is Al32Co32, with its lowest 32 atoms held, in a cell of 0.91 nm² by 22.5 Å, with a dipole correction. Its k-mesh is 2×2 shifted for structures and 3×3 shifted for energies, which are extrapolated from a Gaussian smearing of 0.2 eV. Each energy had a search for lower electronic states. rev-vdW-DF2's also tested for a magnet, and the other methods have spin only where it found one. Wavenumbers are with the slab held still, so by the reduced mass the stretch of a bond to one of its atoms is too low, by up to about half where that atom is much the lighter. Reactants and products are each at their lowest found, and apart, from runs that aren't among those timed here. Atoms count as bonded within 1.22 times the sum of their covalent radii plus 0.1 Å, and hollows of different stacking aren't told apart.", "search": "The learned potential PET-MAD began 18 scans and 40 guesses with the bonds half made, and refined the lowest, which it also tried at 24 other places. Another learned potential climbed from 32 copies of the lowest tops. DFT tried 2 of the lowest paths, and a lower one may exist. Moves between sites and conformers are taken to be faster than the step. One calculator jumped between all these structures, which is the likely cause of any warning on its trajectory's energy.", "known_errors": ["Against 15 barriers of small molecules on Ru, Rh, Ir and NiAl, derived from measurements (three are those of functionals that match molecular beams, one of them RPBE), the mean absolute error was 0.41 eV (46% of the mean size) in rev-vdW-DF2, 0.50 (55%) in r²SCAN+rVV10, 0.35 (39%) in optB88-vdW and 0.16 (18%) in RPBE. On average rev-vdW-DF2 put the 7 from the gas 0.56 eV (77%) too low, the 5 splittings on the surface 0.29 eV (31%) too low and the 3 recombinations 0.28 eV (22%) too high. In rev-vdW-DF2, 29 differences between them of over 0.2 eV (0.87 on average) were 58% off, and 86% had the right sign. So rev-vdW-DF2 missed our pass mark (0.2 eV and 25%, with differences under 50% off and 85% right in sign). RPBE met it. Trends between faces are barely tested. No measured case had a halogen, a precursor or a large ligand, or was on Mo or a silicide.", "A random 162 steps were searched again on PET-MAD alone, about three times as hard and from another seed. In rev-vdW-DF2 its top was over 0.1 eV lower (about 14% of a typical barrier) in 24, and that much higher in 11. Only 10 of the lower ones were converged saddles that lead to the products, and those were at most 0.5 eV lower.", "As a test of the program alone, VASP made r²SCAN+rVV10 single points on the same structures for 1099 steps of smaller fragments without spin. Its barriers differed from our DFT code's by a mean 0.004 eV (0.6% of their mean size), and by at most 0.03."], "outcome": "The top is a saddle that was converged on DFT's forces, with a negative curvature along its mode. DFT relaxations from its two sides gave the structures before and after it. Those could stop at 0.05 eV/Å, so either may be a shelf and no true minimum.", "top_above_the_reactants_eV": {"rev-vdW-DF2": 0.47, "r²SCAN+rVV10": 0.47, "optB88-vdW": 0.46, "RPBE": 0.36, "range": "0.11 eV, 25% of their mean size (0.01 eV without RPBE)"}, "reaction_energy_eV": {"rev-vdW-DF2": -0.56, "r²SCAN+rVV10": -0.5, "optB88-vdW": -0.56, "RPBE": -0.81, "range": "0.31 eV, 51% of their mean size (0.06 eV without RPBE)", "signs": "agree"}, "rates": {"about": "By transition-state theory, at kT/h over the highest in free energy of the top and the two sides, with no tunnelling, diffusion or count of equivalent paths. Where two fragments meet, a constant is per site, and is to be multiplied by both coverages. The adsorbate's atoms vibrate harmonically on a rigid slab, with imaginary modes and those under 50 cm⁻¹ raised to that, which understates the entropy of what is loosely bound.", "°C": [200, 300, 400], "forward": {"rev-vdW-DF2_zero_point_change_to_the_top_eV": -0.03, "rev-vdW-DF2_prefactor_over_the_top_at_300_°C_per_s": "2.7e+13", "log10_rate_constant_per_s": {"rev-vdW-DF2": [8.7, 9.6, 10.2], "r²SCAN+rVV10": [8.7, 9.6, 10.2], "optB88-vdW": [8.9, 9.7, 10.3], "RPBE": [9.9, 10.6, 11.1], "range": [1.2, 1.0, 0.9], "range_without_RPBE": [0.2, 0.1, 0.1]}}, "backward": {"rev-vdW-DF2_zero_point_change_to_the_top_eV": 0.03, "rev-vdW-DF2_prefactor_over_the_top_at_300_°C_per_s": "9.0e+11", "log10_rate_constant_per_s": {"rev-vdW-DF2": [0.6, 2.6, 4.0], "r²SCAN+rVV10": [1.2, 3.1, 4.4], "optB88-vdW": [0.8, 2.7, 4.1], "RPBE": [-0.9, 1.4, 2.9], "range": [2.1, 1.7, 1.5], "range_without_RPBE": [0.6, 0.5, 0.4]}}}, "in_rev-vdW-DF2": {"apart": {"CH3CCHC(CH3)O*": "C to 2 Al and 1 Co; C to 1 Al and 1 Co; C to 1 Co; O to 1 Al and 1 Co", "CH3C(CH)O*": "C to 1 Al and 2 Co; C to 1 Co; O to 1 Al", "CH3C*": "C to 2 Al and 2 Co"}, "along_the_path": {"before": {"eV_against_the_top_on_the_structures_mesh": -0.36, "parting_C5–C6_Å": 1.47, "bonded": "C to 1 Al and 2 Co; C to 1 Co; O to 1 Al"}, "top": {"eV_against_the_top_on_the_structures_mesh": 0.0, "parting_C5–C6_Å": 1.86, "bonded": "C to 1 Al and 2 Co; C to 1 Al and 1 Co; O to 1 Al and 1 Co"}, "after": {"eV_against_the_top_on_the_structures_mesh": -0.63, "parting_C5–C6_Å": 2.67, "bonded": "C to 2 Al and 2 Co; C to 1 Al and 1 Co; C to 1 Al; O to 1 Al and 1 Co"}}, "at_the_top": {"bonds_to_the_slab_Å": {"C5–Co(s)": [1.89, 1.9], "C5–Al(s)": [2.39], "C6–Co(s)": [1.96], "C6–Al(s)": [2.51], "O13–Al(s)": [1.88], "O13–Co(s)": [2.13]}, "own_bonds_Å": {"C1–C5": 1.52, "C5–C6": 1.86, "C6–C8": 1.39, "C8–C9": 1.49, "C8–O13": 1.34}, "bader_charge_e": -1.5, "bader_charges_e": {"C1": 0.03, "C5": -0.62, "C6": -0.32, "C8": 0.53, "C9": 0.03, "O13": -1.3}, "work_function_eV": {"clean": 5.0, "with_it": 3.97}, "d_band_centre_of_the_bonded_atoms_when_clean_eV": -0.72, "largest_move_of_a_slab_atom_Å": 0.23, "wavenumbers_cm-1": "341i 75 109 132 132 188 215 224 275 302 336 415 445 522 553 662 885 914 958 983 999 999 1040 1125 1278 1334 1345 1380 1402 1412 1414 1449 2898 2931 2964 2980 2986 3026 3044", "structure_Å": "C1 0.00 0.00 2.69; H2 0.89 -0.19 3.31; H3 -0.14 1.09 2.65; H4 -0.87 -0.45 3.21; C5 0.20 -0.57 1.30; C6 0.03 -2.37 1.71; H7 -0.82 -2.53 2.38; C8 1.22 -2.95 2.15; C9 1.37 -3.74 3.41; H10 0.40 -3.88 3.91; H11 2.06 -3.22 4.09; H12 1.81 -4.72 3.17; O13 2.35 -2.78 1.44; Al(s) -1.39 0.61 -0.04; Co(s) 1.08 0.42 -0.06; Co(s) -0.46 -1.70 -0.07; Al(s) 0.30 -4.10 -0.10; Al(s) 2.13 -1.72 -0.09; Co(s) 2.86 -4.10 -0.15"}}, "run_times": ["a search for a fragment's poses with the learned potential PET-MAD (77 atoms): 683 s on 16 vCPUs (AMD EPYC).", "a search for a step's saddles with the learned potential PET-MAD (77 atoms): 925 s on 16 vCPUs (AMD EPYC).", "rev-vdW-DF2 search for a saddle and its ends in our DFT code, with the learned potential PET-MAD choosing the steps (77 atoms): 265 s on 16 vCPUs (AMD EPYC).", "rev-vdW-DF2 relaxation of a slab in our DFT code (64 atoms): 17 s on 16 vCPUs (AMD EPYC).", "rev-vdW-DF2 single point on a slab in our DFT code, with a search for lower electronic states, 3 runs (64 to 77 atoms): 11 to 594 s each on 16 vCPUs (AMD EPYC).", "r²SCAN+rVV10 single point on a slab in our DFT code, with a search for lower electronic states, 2 runs (64 to 77 atoms): 62 to 175 s each on 16 vCPUs (AMD EPYC).", "optB88-vdW single point on a slab in our DFT code, with a search for lower electronic states, 2 runs (64 to 77 atoms): 23 to 30 s each on 16 vCPUs (AMD EPYC).", "RPBE single point on a slab in our DFT code, with a search for lower electronic states, 2 runs (64 to 77 atoms): 15 to 28 s each on 16 vCPUs (AMD EPYC).", "searches for saddles and their ends with a learned potential, and not DFT (77 atoms): 16 s on one shared H100.", "rev-vdW-DF2 force constants of an adsorbate by finite differences in our DFT code, 3 runs (77 atoms): 191 to 372 s each on 16 vCPUs (AMD EPYC)."]}